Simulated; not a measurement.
{"formula": "BaTe4O9", "space_group": "C2/c", "property": "point defect", "of": {"defect": "Sb on Te's site", "site": ["Te", "8f", 0.197, 0.0159, 0.4498]}, "method": {"name": "HSE06 supercell at one k-point, with the atoms held where r²SCAN left them after a search in PBEsol, and corrected for its size", "program": "VASP 6.6.1, with our DFT code for the band gap and the permittivities, and pydefect 0.10.1 for the correction"}, "notes": ["Only the nearest neighbours are listed, so longer bonds may be left out.", "The remaining notes are on the crystal's structure and ground state.", "The gap in r²SCAN is typically 20 to 30% too narrow, by our tests."], "caution": "Some of these results are doubtful; see the notes after them.", "values": {"host_band_gap_eV": 4.3, "stable_charges": [1, -1], "transition_levels": [{"charges": "+1/-1", "above_valence_band_eV": 1.56, "below_conduction_band_eV": 2.74}]}, "structure": {"cell": {"a": 19.693, "b": 4.55, "c": 23.294, "beta": 113.13}, "sites": [["Ba", "8f", 0.2089, 0.2174, 0.1596], ["Te", "8f", 0.0398, 0.323, 0.6528], ["Te", "8f", 0.0831, 0.348, 0.5086], ["Te", "8f", 0.1129, 0.1727, 0.2813], ["Te", "8f", 0.197, 0.0159, 0.4498], ["O", "8f", 0.0064, 0.4975, 0.0566], ["O", "8f", 0.0602, 0.2833, 0.1822], ["O", "8f", 0.0906, 0.2145, 0.746], ["O", "8f", 0.1128, 0.2611, 0.4349], ["O", "8f", 0.1261, 0.2633, 0.6412], ["O", "8f", 0.1361, 0.311, 0.0321], ["O", "8f", 0.1672, 0.0651, 0.8607], ["O", "8f", 0.203, 0.2355, 0.2763], ["O", "8f", 0.2383, 0.1782, 0.551]], "relaxed_in": "r²SCAN", "starting_structure": "a measured one from the Crystallography Open Database"}, "ground_state": {"method": "r²SCAN", "program": "our DFT code", "energy_above_hull_meV_per_atom": 0, "magnetic_order": "none"}, "notes_on_the_results": {"notes": ["Charges from +1 to −1 were calculated, in a supercell of 112 atoms whose images lie 9.1 Å apart. There, at one mean-value k-point, away from Γ, VASP relaxed eleven defect structures with PBEsol, and then, with r²SCAN, the best at each charge that the defect held. A relaxation stops, often at its first step in the second functional, once it is predicted to gain under 4 meV more in the first or 8 meV in the second, and that gain is counted. One that runs out of steps may have up to 50 meV left. The size correction (after Kumagai and Oba) uses a static permittivity of 10 to 32 by axis. Of three sites it is on the one that is lowest at a charge of −1, by 0.10 and 0.21 eV in PBEsol. Its other charges were started only there, and on another site its levels may differ. Of the four sites that Te has, only three were calculated.", "VASP then ran HSE06 on four of the defect's structures and on the perfect cell, with the atoms held. Those are the states that were stable in r²SCAN or might become so, and the hybrid hasn't tested any other charge. The valence-band top is the perfect cell's highest level, moved by r²SCAN's step from its k-point to the true top, and the gap of 4.3 eV is HSE06's by our DFT code. These values leave out spin–orbit coupling, which narrows the ground state's gap by 0.07 eV.", "As the Fermi level rises through the gap, the defect's charge goes from +1 to −1. (+1/−1) lies 1.56 eV above the valence-band top and 2.74 eV below the conduction-band bottom. It takes more than one electron at once (negative U), and there the charge 0 lies 0.38 eV higher.", "Counting from the valence-band top, the study from r²SCAN's energies, in the same gap, has (+1/−1) at 1.48 eV.", "At a charge of −1, it has 4 O at 2.00 to 2.43 Å, where Te had 4 O at 1.89 to 2.29 Å. At a charge of +1, it has 5 O at 1.90 to 2.07 Å, where Te had 4 O at 1.89 to 2.29 Å, and lies 0.3 Å off the site, and one O atom has moved 1.1 Å towards the defect's site.", "HSE06 often makes so wide a gap too narrow, by a few tenths of an eV or, in the widest, by over 2 eV, so levels may lie further from one edge or both than is given, and one just inside the true gap may be missed."], "on_the_method": {"known_error": "Twenty donors' levels were 0.13 eV from measured ones on average, but the eight deeper than 0.1 eV were 0.3 off and the worst 1.2."}}, "run_times": {"this_property": ["Our DFT code, HSE06 single point with band energies (56 atoms, 12 k-points, bands at 3 k-points): 13 min on 32 vCPUs (AMD EPYC).", "Our DFT code, r²SCAN single point with band energies (56 atoms, 40 k-points, bands at 4 k-points): 27 s on 16 vCPUs (AMD EPYC).", "Our DFT code, r²SCAN DFPT Γ-point phonons, permittivity and Born charges with their ground state (56 atoms, 12 k-points, further k-points of its own for the field's response): 5.2 min on 16 vCPUs (AMD EPYC).", "pydefect, finite-size charge corrections, 20 runs: 2 to 8 s each on 4 vCPUs (Intel Xeon), summing to 68 s.", "Its runs, timed or not, include those on the perfect crystal, and the semilocal search for the defect's structures."]}}